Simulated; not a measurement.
{"formula": "CsNbO(P2O7)", "space_group": "P2_1/c", "property": "relaxed structure and formation energy", "method": {"name": "r²SCAN", "program": "dft", "known_error": "On oxides and halides in our tests, it missed measured formation enthalpies by 0.07 eV per atom and volumes by 1% on average. Its competing phases and elements may have used any of our builds. Put on one zero, their energies agreed within 0.13 meV per atom in nine of ten, but about one magnetic run in fifty ended in another state."}, "notes": ["A learned potential took the relaxation's first steps, and DFT finished it. No distortion of lower symmetry was looked for, except any that an order of spins or orbitals brings, so the crystal may be unstable against one.", "The hull is built from a list of measured and predicted phases of these elements, in the same method. Most of those were relaxed by a learned potential and then loosely by DFT, which in a few left the potential's cell as it was.", "In our tests the cohesive energies of 22 transition metals missed by 0.4 eV per atom on average, and a compound carries its elements' errors in proportion.", "A label such as P1 counts that element's sites, in the structure's order.", "The formation energy is relative to bcc Cs, bcc Nb, black P (measured enthalpies usually start from red P or else from white P, which lies higher) and O₂ molecules.", "A real form can lie above another if it is made at high pressure or temperature. DFT can also misrank two forms, as r²SCAN puts rutile above anatase, and hcp Co above bcc.", "In a wide-gap oxide of Ti, V, Nb, Ta, Mo or W, the gap in r²SCAN is typically 0 to 15% below the measured edge of absorption, by our tests."], "structure": {"cell": {"a": 4.932, "b": 8.885, "c": 18.805, "beta": 99.81}, "sites": [["Cs", "4e", 0.1589, 0.2123, 0.4405], ["Nb", "4e", 0.3369, 0.0552, 0.1672], ["P", "4e", 0.1271, 0.1214, 0.7428], ["P", "4e", 0.1947, 0.7152, 0.8926], ["O", "4e", 0.0122, 0.1562, 0.1039], ["O", "4e", 0.0337, 0.5915, 0.8373], ["O", "4e", 0.0705, 0.5855, 0.7052], ["O", "4e", 0.2181, 0.2174, 0.2492], ["O", "4e", 0.2825, 0.6369, 0.962], ["O", "4e", 0.3621, 0.0069, 0.7514], ["O", "4e", 0.409, 0.5673, 0.602], ["O", "4e", 0.4278, 0.7279, 0.3549]], "relaxed_in": "r²SCAN", "before_relaxation": {"source": "a calculated one from the Materials Project", "space_group": "P2_1/c", "cell": {"a": 4.931, "b": 8.887, "c": 18.625, "beta": 99.77}, "sites": [["Cs", "4e", 0.1592, 0.2113, 0.4397], ["Nb", "4e", 0.3368, 0.056, 0.1666], ["P", "4e", 0.1287, 0.12, 0.7422], ["P", "4e", 0.1943, 0.7138, 0.894], ["O", "4e", 0.0123, 0.1584, 0.102], ["O", "4e", 0.0328, 0.5912, 0.8382], ["O", "4e", 0.0668, 0.5837, 0.7051], ["O", "4e", 0.219, 0.2193, 0.2491], ["O", "4e", 0.2829, 0.6352, 0.9635], ["O", "4e", 0.3626, 0.0059, 0.75], ["O", "4e", 0.4119, 0.5698, 0.6002], ["O", "4e", 0.4249, 0.7292, 0.3556]]}}, "values": {"formation_energy_eV_per_atom": -2.602, "energy_above_hull_meV_per_atom": 15, "cohesive_energy_eV_per_atom": 5.65, "band_gap_eV": 3.98, "gap_is_direct": true, "least_direct_gap_eV": 3.98, "density_g_per_cm3": 3.4, "volume_Å3_per_atom": 16.92, "magnetic_order": "none", "dimensions_of_bonding": 3, "is_polar": false, "nearest_neighbours_Å": {"P–O": 1.48, "Nb–O": 1.72, "Cs–O": 3.1}, "neighbours": {"Cs": "9 O at 3.10 to 3.66 Å [2 more O at 4.07 to 4.09 Å]", "Nb": "6 O (1 at 1.72 and 5 at 2.01 to 2.26 Å) [NbO₆ octahedron, uneven bonds, angles 81 to 99°]", "P1 and P2": "4 O at 1.48 to 1.62 Å", "O1, O3 and O4": "1 P at 1.50 to 1.54 Å, 1 Nb at 2.03 to 2.26 Å (P–O–Nb 132 to 151°) and 1 Cs at 3.31 to 3.66 Å", "O2": "2 P at 1.60 and 1.62 Å (127° apart) and 1 Cs at 3.32 Å", "O5": "1 P at 1.48 Å and 3 Cs (1 at 3.11, 1 at 3.15 and 1 at 3.17 Å)", "O6 and O8": "1 P at 1.53 Å and 1 Nb at 2.01 to 2.02 Å (P–O–Nb 135 to 148°)", "O7": "1 Nb at 1.72 Å and 2 Cs at 3.10 and 3.40 Å"}, "shortest_distances_of_other_pairs_Å": {"Cs–P": 3.84}, "lowest_mixture_of_other_formulas": [{"formula": "NbO(PO4)", "space_group": "P2_1/c", "share_of_atoms": 0.583, "formation_energy_eV_per_atom": -2.694, "structure_is_from": "the Materials Project"}, {"formula": "CsPO3", "space_group": "P2_1/c", "share_of_atoms": 0.417, "formation_energy_eV_per_atom": -2.452, "structure_is_from": "the Materials Project"}], "energy_above_that_mixture_meV_per_atom": -8}, "measured": ["Measured on CsNbP2O8 (C2/m): volume 16.70 Å³/atom (diffraction)."], "notes_on_the_results": {"notes": ["Through its 6 O, Nb shares corners with 5 P. Through its 4 O, P1 shares corners with 3 Nb and 1 P (P–O–P 127°). Through its 4 O, P2 shares corners with 2 Nb and 1 P (P–O–P 127°). That count leaves out Cs.", "The crystal lies 15 meV per atom above another structure of this formula, a measured one (COD 1521644) in space group C2/m. That structure has a formation energy of −2.616 eV per atom and 17.0 Å³ per atom, and is listed with 12 atoms in its primitive cell. On its own mesh of k-points, that structure's gap is 3.2 eV in r²SCAN.", "The relaxed crystal is itself among the listed phases, one from the Materials Project, and the Materials Project or the COD lists a sample in its space group.", "No moments survive from a start with parallel spins.", "The band gap is direct, at Γ. The valence bands are as high at a point near k = (0, 0.25, 0), to within 0.01 eV. Here k is in the reciprocal axes of the conventional cell."]}, "run_times": {"relaxation_and_ground_state": ["The learned potential PET-MAD, first guess at the structure, which DFT may not use (48 atoms): 19 s on 4 vCPUs (AMD EPYC).", "r²SCAN single point, 2 runs (48 atoms): 18 s (12 k-points, spin-polarised) and 22 s (48 k-points) on 16 vCPUs (AMD EPYC).", "r²SCAN relaxation (48 atoms, 12 k-points, 8 steps): 23 s on 16 vCPUs (AMD EPYC).", "r²SCAN single point with band energies, 2 runs (48 atoms, 12 k-points): 19 s (bands at 16 k-points) and 28 s (bands at 39 k-points) on 16 vCPUs (AMD EPYC).", "Together these used 31 vCPU-minutes."]}}